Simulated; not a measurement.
{"material": "amorphous SiO₂/largely crystalline HfO₂ with an oxide layer of 75% Zr and 25% Lu", "family": "dipole layers between amorphous silica and largely crystalline hafnia", "design": {"dopant": "Zr", "codopant": "Lu", "share": 25}, "added_cations_1e14_per_cm2": {"Lu": 1.81, "Zr": 5.44}, "method": "Learned potentials made this structure. NEP89 quenched the two films, and PET-MAD relaxed them, and then, with every mass set to 25 u, melted the middle of the stack at 5000 K, held it at 3200 K for 4.5 ps, cooled it to 1400 K in 9 ps and then to 100 K, and relaxed it. r²SCAN in our DFT code at 500 eV (PAW, Γ point, dipole correction) then relaxed it for up to 12 steps, towards 0.12 eV/Å. Atoms tagged 0 stayed where the potentials put them, and those tagged 2 moved as one body. The undoped stacks' and crystalline oxides' values were calculated beforehand in our DFT code, with the same PAW files. A threshold shift is the vacuum step of a blank, which is the same stack with a layer of HfO₂, less this stack's.", "check_against_measurements": {"summary": "This method missed its check against measured shifts twice. At first, against the stack with no layer, only three of La, Al, Y, Mg and Sc had the right sign, where four were asked. The blank was brought in after that, and Ti, Ta, Sr and three lanthanides were tried, the last with Y standing in for them in the melt. Differences between layers were then 0.32 V off (root mean square), where 0.25 was allowed and predicting no change gives 0.44. Against the blank, ten of the 11 shifts were too negative, and two of the three measured as positive weren't reproduced. The most negative shift was about twice the largest reported for it, and for the four new elements with negative measured shifts, differences were no better than predicting none. So the check supports a large change's direction, and not its size. Most measured doses are unknown, and two values are inferred from abstracts. The other elements, and the gap, thickness and energy, are unchecked.", "properties": {"threshold shift": {"bar": "missed, with differences between layers 0.32 V off, where 0.25 was allowed and predicting no change gives 0.44, and two of three measured positive shifts not reproduced", "least_change_taken_as_resolved": "0.75 V"}}}, "limits": "There is no silicon channel, gate metal or fixed charge, and the layer was put at the interface by hand. The potentials have no explicit long-range electrostatics. PET-MAD's energies favour large dipoles more than r²SCAN's do, so it probably exaggerates differences between layers. The slab's free faces can set its gap. The melt's height is fixed by an assumed volume for each oxide, which the added thickness mostly repeats.", "zero_of_the_shifts": "The blank only adds HfO₂ to HfO₂, which should shift nothing, yet its vacuum step lies 0.26 ± 0.05 V from that of the stack with no layer, for an unknown cause. So the zero of these shifts is unsure by about that much, and those from the blank were mostly more negative than the measured ones. This layer's mean shift is negative from the blank and positive from the stack with no layer, so the calculation doesn't show which way it moves a threshold.", "cells": 127, "threshold_shift_V": {"mean": -0.093, "standard_error": 0.061}, "added_thickness_angstrom": {"mean": 2.593, "standard_error": 0.023}, "slab_gap_r2SCAN_plus_HSE06_opening_eV": {"mean": 5.04, "standard_error": 0.035}, "energy_per_cation_from_crystalline_oxide_eV": {"mean": 0.369, "standard_error": 0.034}, "single_cells_shifts_V": [0.59, 0.01, -1.16, 0.38, -0.45, 0.2, 0.25, -1.15, 0.16, 0.48, -0.13, -0.47, -0.16, -0.35, 0.22, 0.17, -0.17, -1.8, -0.23, 0.67, -0.81, -0.39, -0.86, -0.34, 0.2, 0.49, -0.47, -1.07, -0.35, 0.52, 1.21, -0.13, -0.17, 0.95, 1.39, -1.9, -0.83, -0.3, -1.79, -0.52, 0.26, 0.24, 0.12, -0.19, -0.0, -0.1, -0.87, -0.95, -0.41, -0.04, -1.0, -0.51, 0.21, -0.03, -1.14, 0.26, -1.82, 0.35, -0.16, -0.52, -0.01, -0.59, 1.07, 0.05, -0.56, -0.17, -0.35, 0.81, -0.22, -0.5, -0.59, 0.45, 0.94, 1.25, 0.41, 0.08, -0.34, -1.22, -1.02, -0.3, 0.31, 0.45, 0.15, 0.2, 0.73, -0.31, 0.49, -0.05, -0.5, 0.3, -0.35, -0.59, 0.33, 0.26, -0.24, -0.52, -1.01, 0.31, -0.78, -0.15, -0.01, 1.53, -1.07, -0.27, 0.66, 0.88, 0.95, -0.05, 0.14, 0.12, -1.41, -0.06, 0.71, 0.89, 1.47, 0.55, 0.13, -0.39, 0.09, 0.26, -0.26, 0.6, -1.02, -0.95, -0.48, 0.64, 0.75], "report": "Means over 127 cells, each ± its standard error. Learned potentials melted, quenched and relaxed them, and r²SCAN relaxed their middles further.\nLeft out: 1 because the gap was under 0.2 eV.\nThreshold shift from the blank: −0.09 ± 0.06 V. Single cells scatter by 0.69 V, with quartiles of −0.49, −0.06 and +0.31 V.\nThat is a dipole of −0.03 ± 0.02 D for each added cation, counted positive where the hafnia's side is positive.\nFrom the stack with no layer, the shift would be +0.16 ± 0.07 V. The check against measurements didn't settle which zero is better. The two zeros give opposite signs here.\nFormal ionic charges on the same atoms, with no electronic screening, would give −0.09 ± 0.28 V from the blank.\nIn 4 of the cells, HSE06 at fixed atoms moves the shift by −0.00 ± 0.03 V. That isn't included.\nNo measured shift was compared for Lu.\nNo measured shift was compared for Zr.\nLu: effective coordination number 5.2, with Lu–O bonds of 2.20 Å. Of its oxygens, 44% also bind Si and 49% Hf. Its depths have a standard deviation of 1.8 Å.\nZr: effective coordination number 5.1, with Zr–O bonds of 2.07 Å. Of its oxygens, 36% also bind Si and 58% Hf. Its depths have a standard deviation of 1.9 Å.\nAgainst the stack with no layer, Si–O–Si bridges change by −2.4 ± 0.2 a cell, and oxygens on just one Si by +4.9 ± 0.4. Against the blank, whose HfO₂ itself opens about two bridges, they change by −0.3 ± 0.2 and +0.7 ± 0.3.\nThickness added to the stack with no layer: +2.59 ± 0.02 Å. The melt was held 2.63 Å taller, by an assumed 36.3 Å³ for each added cation with its oxygen, so this thickness mostly repeats an input.\nGap of the whole slab: 5.04 ± 0.04 eV, against 5.09 in the blank. It is r²SCAN's mean of 3.96 eV, plus the 1.08 eV that HSE06 adds in 4 of the cells.\nIn r²SCAN the highest filled state lies 93% on O, with 25% in the two unmelted outer layers. In r²SCAN the lowest empty state lies 39% on O, 35% on Hf, 23% on Zr, with 44% in the two unmelted outer layers. A state's shares are as our DFT code divides it among the atoms, and another division would give other shares.\nEnergy to take in a cation from Lu₂O₃ (space group 206, relaxed in r²SCAN in VASP) and ZrO₂ (space group 14, relaxed in r²SCAN in VASP): +0.37 ± 0.03 eV. It includes what the fast quench leaves in the glass.\nr²SCAN's root mean square force on the melted atoms was 0.17 eV/Å before it relaxed them. The largest force left in a cell has a median of 0.10 eV/Å, and is at most 1.93.", "run_times": ["melt and quench of 2 cells with the learned potential PET-MAD, 64 runs (167 atoms): 2,313 to 8,141 s each on 4 vCPUs (AMD EPYC, Intel Xeon).", "r²SCAN relaxation in our DFT code, 128 runs (167 atoms): 123 to 738 s each on 16 vCPUs (AMD EPYC, Intel Xeon).", "HSE06 single point in our DFT code, 4 runs (167 atoms): 659 to 696 s each on 16 vCPUs (AMD EPYC)."]}